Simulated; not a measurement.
{"property": "core-level binding energies and their shifts (XPS)", "molecule": "C6H6", "molecule_name": "benzene", "structure_from": "One conformer of a single free molecule, which r²SCAN+rVV10 in our DFT code relaxed from the learned potential OrbMol's. Some such vapours are largely dimers, and some of these compounds may never have been made.", "series": ["Core levels of substituted benzenes, as free molecules, changing the substituent", "Core levels of aromatic rings, as free molecules, changing the ring"], "definition": "A binding energy is the energy that takes one electron out of that atom's core shell, with the other electrons relaxed and the nuclei held, as in the main line of an X-ray photoelectron spectrum (XPS). It counts from the vacuum level. A shift is this line less the other, so that a positive one is a higher binding energy. Its initial-state part is the change in the depth of the shell's Kohn–Sham level without a hole, and its final-state part is the rest, which is negative where the hole is better screened. Satellites, multiplets and vibrations are left out.", "method": "Plane-wave PAW DFT in VASP 6.6.1, in r²SCAN, HSE06, RPBE and PBEsol, all on that one structure, with a cutoff of 450 eV, real-space projectors, Gaussian smearing of 0.05 eV and a cube 15 Å wide, with the Coulomb kernel cut off. The PAW files are C and H. Each energy is the difference of two self-consistent total energies, with and without the hole (ΔSCF). The hole is spherical and has no spin, and the rest of the core is frozen. The runs have no spin. The electron leaves the molecule. With a hole the bands' fillings are held, with few or no empty bands, so VASP's warnings of too few bands and of their order are expected. The energy is minimised until a step gains under 3 meV, or for at most 40 steps (twice, if those still gain over 30), in PBEsol from the ground state's orbitals, and then in each other functional from the last one's. That aims at the state which grows out of the ground state, though where the hole pulls an empty level down, electrons can drift into it. Charges are Bader's, from critic2, and count the hole's own. They're only a rough guide to a shift, since a hole makes its atom's basin swell, and the border between two atoms of one element moves easily.", "scale": "The calculation gives only differences, so each functional is made to match one measured line of each element, which no shift depends on: C 1s at 290.84 eV in CH4 gas (as given by Wang and Chong, 2025).", "known_errors": "Our lab check was on free molecules. r²SCAN missed 90 measured shifts between two gases or two atoms of one by 0.14 eV on average, or 7% of their mean size (HSE06 by 0.16 eV, RPBE by 0.21 eV and PBEsol by 0.17 eV), and by 0.8 at most, and had the right sign in 86 of the 86 of 0.2 eV or more. That met our own marks. On the molecules by which we chose the PAW files, r²SCAN's shifts differed on average from those of all-electron PySCF, whose whole core relaxes, by 0.05 eV for C (1%; 10 molecules; 0.03 eV in the final-state part alone). A line also depends on its structure: bonds 0.02 Å shorter moved one molecule's Hf 4f by 0.22 eV.", "second_code": "PySCF repeated the shifts on the same structures, also with a spherical hole that has no spin, but always in the line's own shell, and with the whole core relaxed. Its r²SCAN has all electrons, scalar relativity (X2C), and Dyall's triple-zeta basis, with its core functions on the hole's atom. That missed 84 of our check's measured shifts by 0.14 eV on average, or 7%, where VASP's r²SCAN missed them by 0.13. Its CCSD(T) correlates the valence of a Hartree–Fock state, in which our own script holds the hole as a fixed potential. It has no relativity, and def2-TZVP, which is uncontracted on the hole's atom. That missed 59 of our check's measured shifts by 0.07 eV on average, or 3%, where VASP's r²SCAN missed them by 0.10.", "lines": [{"line": "C 1s", "atom": "C1", "which_is": "C bonded to H and 2 C", "atoms_like_it_with_itself": 6, "bond_lengths_ang": {"H": [1.08], "C": [1.39, 1.39]}, "binding_energy_eV": {"r²SCAN": 290.32, "HSE06": 290.36, "RPBE": 290.23, "PBEsol": 290.41}, "shifts": [{"from": "free CH4's C bonded to 4 H", "eV": {"r²SCAN": -0.52, "HSE06": -0.48, "RPBE": -0.61, "PBEsol": -0.43}, "initial-state_part_in_r²SCAN_eV": 0.74, "final-state_part_in_r²SCAN_eV": -1.26}], "that_shift_in_PySCF": {"eV": {"r²SCAN": -0.54, "CCSD(T)": -0.48}}, "in_r²SCAN": {"bader_charge_without_and_with_the_hole_e": [0.04, -1.23]}}], "agreement_of_the_functionals": {"shifts_whose_sign_they_agree_on": 1, "shifts_whose_sign_they_disagree_on": 0, "their_mean_span": "0.18 eV, or 34% of the shifts' mean size"}, "structure": {"about": "In Å. The atoms with lines are numbered.", "atoms": ["C1 0.00 0.00 0.00", "C 1.34 2.00 -0.11", "C 2.49 1.23 -0.07", "C 2.40 -0.16 0.00", "C 1.16 -0.77 0.04", "C 0.09 1.39 -0.07", "H 1.41 3.08 -0.17", "H 3.46 1.71 -0.10", "H 3.30 -0.76 0.03", "H 1.09 -1.85 0.09", "H -0.97 -0.48 0.03", "H -0.81 1.99 -0.10"]}, "run_times": ["a molecule's ground state and core hole in PySCF, in r²SCAN (12 atoms): 84 s on 16 vCPUs (Intel Xeon).", "a molecule's ground state and core hole in PySCF, in CCSD(T) (12 atoms): 787 s on 16 vCPUs (Intel Xeon)."]}